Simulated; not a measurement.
{"formula": "NaErS2", "space_group": "R-3m", "property": "point defect", "of": {"defect": "Fe on Er's site"}, "method": {"name": "HSE06 supercell at one k-point, with the atoms held where r²SCAN left them after a search in PBEsol, and corrected for its size", "program": "VASP 6.6.1, with our DFT code for the band gap and the permittivities, and pydefect 0.10.1 for the correction", "known_error": "Twelve levels of V to Ni in five semiconductors, none an oxide or halide, lay 0.2 eV too near the valence band on average and up to 0.75."}, "notes": ["Charges from +3 to −3 were calculated, in a supercell of 48 atoms whose images lie 10.5 Å apart. There, at one mean-value k-point, away from Γ, VASP relaxed 40 defect structures with PBEsol, and then, with r²SCAN, the best at each charge that the defect held. A relaxation stops, often at its first step in the second functional, once it is predicted to gain under 4 meV more in the first or 8 meV in the second, and that gain is counted. One that runs out of steps may have up to 50 meV left. The size correction (after Kumagai and Oba) uses a static permittivity of 8.4 to 14.3 by axis.", "Where Fe has a partly filled d or f shell, its levels are less sure, since its structures and spins come from semilocal functionals, and a hybrid too can misplace such a shell.", "Only the nearest neighbours are listed, so longer bonds may be left out.", "The remaining notes are on the crystal's structure and ground state.", "Er is calculated as trivalent, with its 4f electrons held in the core, so their moment and levels are left out. Its PAW file is pslibrary's, regenerated with an added f projector that was set by agreement with VASP.", "The gap in r²SCAN is usually too narrow, but the 4f levels that are left out, above all Pr's and Tb's, can really lie inside a wide gap, and make the real one narrower still."], "caution": "Some of these results are doubtful; see the notes after them.", "values": {"host_band_gap_eV": 3.25, "stable_charges": [1, 0, -1], "transition_levels": [{"charges": "+1/0", "above_valence_band_eV": 0.06, "below_conduction_band_eV": 3.19}, {"charges": "0/-1", "above_valence_band_eV": 1.4, "below_conduction_band_eV": 1.85}]}, "structure": {"cell": {"a": 3.931, "c": 19.821}, "sites": [["Na", "3a", 0, 0, 0], ["Er", "3b", 0, 0, 0.5], ["S", "6c", 0, 0, 0.2421]], "relaxed_in": "r²SCAN", "starting_structure": "a measured one from the Crystallography Open Database"}, "ground_state": {"method": "r²SCAN", "program": "our DFT code", "energy_above_hull_meV_per_atom": 0, "magnetic_order_without_4f_moments": "none"}, "notes_on_the_results": {"notes": ["VASP then ran HSE06 on six of the defect's structures and on the perfect cell, with the atoms held. Those are the states that were stable in r²SCAN or might become so, with any other spin that lay lowest in PBEsol but that neither of the two could hold, and the hybrid hasn't tested any other charge. The valence-band top is the perfect cell's highest level, moved by r²SCAN's step from its k-point to the true top, and the gap of 3.3 eV is HSE06's by our DFT code. The 4f electrons of Er are held in the core, so any band edge, level or trapping that they would bring is left out.", "As the Fermi level rises through the gap, the defect's charge goes from +1 to 0, then −1. (+1/0) lies 0.06 eV above the valence-band top and 3.19 eV below the conduction-band bottom. (0/−1) lies 1.40 eV above the valence-band top and 1.85 eV below the conduction-band bottom.", "Counting from the valence-band top, the study from r²SCAN's energies, in the same gap, has (+2/+1) at 0.13 eV; (+1/0) at 0.39 eV; (0/−1) at 1.76 eV.", "At a charge of −1, with four unpaired electrons and 95% of the atoms' spin on one Fe, it has 6 S at 2.61 to 2.67 Å, where Er had 6 S at 2.72 Å. At a charge of 0, with five unpaired electrons and 87% of the atoms' spin on one Fe, it has 6 S at 2.56 Å, where Er had 6 S at 2.72 Å. At a charge of +1, with four unpaired electrons and 90% of the atoms' spin on one Fe, it has 6 S at 2.38 to 2.70 Å, where Er had 6 S at 2.72 Å.", "In HSE06 some of the charge is in a band at a charge of +3, so that state is left out.", "The level (+1/0) lies so near the valence-band top that the charge +1 may not be stable. HSE06 often makes so wide a gap too narrow, by a few tenths of an eV or, in the widest, by over 2 eV, so levels may lie further from one edge or both than is given, and one just inside the true gap may be missed.", "The remaining notes are on the crystal's structure and ground state.", "Learned potentials relaxed some other structures of this formula and put them higher, and DFT didn't calculate them, so one may still be lower."]}, "run_times": {"this_property": ["Our DFT code, r²SCAN single point (4 atoms, 108 k-points): 6 s on 4 vCPUs (Intel Xeon).", "Our DFT code, HSE06 single point with band energies (4 atoms, 108 k-points, bands at 1 k-point): 15 s on 16 vCPUs (Intel Xeon).", "Our DFT code, r²SCAN single point with band energies (4 atoms, 256 k-points, bands at 4 k-points): 7 s on 4 vCPUs (Intel Xeon).", "Our DFT code, r²SCAN DFPT Γ-point phonons, permittivity and Born charges with their ground state (4 atoms, 108 k-points, 256-point k-mesh for the field's response in a reduced basis, 400-point k-mesh for the sum of the electric susceptibility): 86 s on 4 vCPUs (AMD EPYC).", "pydefect, finite-size charge corrections, 48 runs: 1 to 4 s each on 4 vCPUs (AMD EPYC), summing to 1.8 min.", "Its runs, timed or not, include those on the perfect crystal, and the semilocal search for the defect's structures."]}}